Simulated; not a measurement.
{"reaction": "TiCl3(OEt) → TiCl3(OH) + C2H4", "what": "Loss of an alkene from OEt in trichloro(ethoxo)titanium, in the gas", "ligands": {"OEt": "ethoxo", "OH": "hydroxo"}, "about": "Each species is calculated as one uncharged molecule in vacuum, in its lowest form found, whatever its form in a real solid, liquid or vapour. Molecules are chosen to fill series, and some have never been made.", "series": ["Loss of an alkene from OEt in MCl3(OEt), in the gas", "Loss of an alkene from X in TiCl3X, in the gas", "Loss of an alkene from OEt in Ti(OEt)Z3, in the gas"], "method": {"program": "The DFT code, in Gaussian basis sets, with all electrons and scalar relativity (X2C).", "structures": "Shapes, conformers and spins were searched with the learned potential OrbMol-v2. The lowest few of each spin were then relaxed in PBE0-D3(BJ), which also gave the harmonic vibrations. That used x2c-TZVPPall on C and H, and the energies' basis on other atoms.", "energies": "Single points on those structures, each with a search for lower electronic states, in x2c-TZVPPall (quadruple zeta from K on) with added diffuse functions, and with no counterpoise correction. Open shells are unrestricted, and so is a singlet where that lowers it. Each species has the spin that is lowest in ωB97M-V, which is the main method. ωB97M(2) is a double hybrid.", "CCSD(T)": "On restricted Hartree–Fock orbitals, in x2c-TZVPPall, plus MP2's change on going to x2c-QZVPPall with added diffuse functions. Hf to Hg instead have cc-pwCVTZ-PP and cc-pwCVQZ-PP, with core potentials. The valence is correlated, with any shells just under it, and the rest is frozen. It isn't extrapolated to a complete basis.", "thermal_terms": "An ideal gas at 1 bar, of rigid rotors with PBE0-D3(BJ)'s unscaled harmonic vibrations. The entropy of modes under about 100 cm⁻¹ is damped by Grimme's formula. Only one conformer counts, so entropies and free energies of floppy molecules are rough. All the methods share these terms, and the spin–orbit shift.", "charges_and_bond_orders": "Intrinsic charges and spin populations come from the DFT code's own form of intrinsic atomic orbitals, and bond orders are Wiberg–Mayer indices in similar orbitals.", "spin_orbit_coupling": "Only degenerate radicals' first-order lowering is counted, from their PBE0 orbitals, or for a free atom from the DFT code's built-in PBE atom."}, "check_against_measurements": "This kind of step is unchecked, as the check had no such case. On 16 measured enthalpies of reductive elimination (of H2, CH4, SiH4 or a halogen, mostly from groups 13 and 14), ωB97M-V is off by a mean of 11 kJ/mol (3.7%), and passes the marks that were set beforehand.", "check_of_the_search": "Of 139 random reactions that were searched again, with 2.5 times the effort and other random starts, 0 of 263 species and 2 of 32 saddles came out over 4 kJ/mol lower. The largest fall in a barrier was 41 kJ/mol (13%). The reaction enthalpies moved by a mean of 0.1 kJ/mol (0.04%). That leaves out 1 whose repeat hadn't ended.", "products_less_reactants": {"enthalpy_at_298_K_kJ_per_mol": {"ωB97M-V": 79.2, "PBE0-D3(BJ)": 95.0, "r²SCAN-D4": 88.2, "ωB97M(2)": 88.0, "CCSD(T)": 82.7}, "agreement": "The 5 values agree on its sign. They span 16 kJ/mol, or 20% of ωB97M-V's.", "its_parts_kJ_per_mol": {"ωB97M-V electronic energy": 93.8, "spin–orbit shift": 0.0, "PBE0-D3(BJ) zero-point energy": -18.5, "heating to 298 K": 3.9}, "PBE0-D3(BJ)_entropy_at_298_K_J_per_mol_K": 164, "ωB97M-V_Gibbs_energy_at_1_bar_kJ_per_mol": {"298 K": 30, "500 K": -6, "700 K": -42}, "D3(BJ)_dispersion's_part_of_PBE0's_value_kJ_per_mol": 8.9}, "barrier": {"path": "One step, in the reactant's spin, in which a hydrogen moves from the alkyl group's second carbon to the ligand's donor atom, whose bond to that group breaks. No other mechanism was searched, and one may be faster.", "search": "It's the lowest found in 16 tries with the learned potential OrbMol-v2, refined in PBE0-D3(BJ). It was followed downhill to both sides in PBE0-D3(BJ) too.", "check_against_measurements": "This kind of step is unchecked, as the check had no such case. A check on 9 measured activation energies (of β-hydride elimination from alkyls of B, Al and Ga, and of the decay of SiH4, Si2H6 and GeH4) missed its marks, as only 5 gave a saddle in PBE0. With ωB97M-V added for such saddles, 9 of the same cases give one, and ωB97M-V is off by a mean of 10 kJ/mol (6.3%), and most on Si2H6, whose saddle lies under its products. Its changes between like molecules are 83% off, and too few are clear for a verdict.", "from_the_separate_reactants_to_the_saddle_without_tunnelling": {"enthalpy_at_298_K_kJ_per_mol": {"ωB97M-V": 228.5, "PBE0-D3(BJ)": 234.0, "r²SCAN-D4": 222.4, "ωB97M(2)": 223.0, "CCSD(T)": 231.5}, "agreement": "The 5 values agree on its sign. They span 12 kJ/mol, or 5% of ωB97M-V's.", "its_parts_kJ_per_mol": {"ωB97M-V electronic energy": 247.2, "spin–orbit shift": 0.0, "PBE0-D3(BJ) zero-point energy": -19.0, "heating to 298 K": 0.2}, "PBE0-D3(BJ)_entropy_at_298_K_J_per_mol_K": 5, "ωB97M-V_Gibbs_energy_at_1_bar_kJ_per_mol": {"298 K": 227, "500 K": 226, "700 K": 224}, "D3(BJ)_dispersion's_part_of_PBE0's_value_kJ_per_mol": -1.5}, "saddle_in_PBE0-D3(BJ)": {"imaginary_wavenumber_cm⁻¹": 1119, "breaking": [{"bond": "C–H", "length_Å": 1.235, "order": 0.5}, {"bond": "O–C", "length_Å": 2.192, "order": 0.2}], "forming": [{"bond": "O–H", "length_Å": 1.559, "order": 0.16}], "moving_hydrogen's_intrinsic_charge_e": 0.36, "centre's_intrinsic_charge_e": 1.25, "atoms_Å": "Ti 0.000 0.000 0.000; Cl 1.245 -0.134 -1.857; Cl -2.077 0.561 -0.520; Cl 0.118 -1.862 1.184; C 3.016 2.587 1.024; C 2.074 2.748 0.020; O 0.709 1.256 0.866; H 3.891 1.978 0.832; H 2.101 1.806 1.303; H 3.066 3.309 1.830; H 1.282 3.481 0.103; H 2.109 2.157 -0.890"}}, "rates": {"method": "Transition-state theory for this one path, with no tunnelling or recrossing. It's capped where the step or its reverse would outrun the collisions of hard spheres 5 Å across. It's the forward rate alone, in the high-pressure limit, so a small molecule at a reactor's pressure can be far slower, and a surface far faster. The rates aren't checked against measurements, and an error of 10 kJ/mol changes one 8-fold at 300 °C. The methods share their entropies, whose error can be tenfold too, and isn't in the spread.", "200 °C": {"log10_of_the_rate_per_s": {"ωB97M-V": -11.9, "PBE0-D3(BJ)": -12.5, "r²SCAN-D4": -11.3, "ωB97M(2)": -11.3, "CCSD(T)": -12.3}, "spread_across_methods_in_powers_of_ten": 1.3, "in_ωB97M-V": {"set_by": "the saddle", "ΔH_kJ_per_mol": 229, "log10_of_the_prefactor_of_exp(−ΔH/RT)_per_s": 13.4}}, "300 °C": {"log10_of_the_rate_per_s": {"ωB97M-V": -7.4, "PBE0-D3(BJ)": -7.9, "r²SCAN-D4": -6.9, "ωB97M(2)": -6.9, "CCSD(T)": -7.7}, "spread_across_methods_in_powers_of_ten": 1.1, "in_ωB97M-V": {"set_by": "the saddle", "ΔH_kJ_per_mol": 230, "log10_of_the_prefactor_of_exp(−ΔH/RT)_per_s": 13.5}}, "400 °C": {"log10_of_the_rate_per_s": {"ωB97M-V": -4.2, "PBE0-D3(BJ)": -4.6, "r²SCAN-D4": -3.7, "ωB97M(2)": -3.8, "CCSD(T)": -4.5}, "spread_across_methods_in_powers_of_ten": 0.9, "in_ωB97M-V": {"set_by": "the saddle", "ΔH_kJ_per_mol": 230, "log10_of_the_prefactor_of_exp(−ΔH/RT)_per_s": 13.6}}}, "species": [{"species": "TiCl3(OEt)", "name": "trichloro(ethoxo)titanium", "formula": "C2H5Cl3OTi", "spin": "singlet", "starts_relaxed": {"by the learned potential": 24, "by DFT, until clearly higher": 2}, "in_PBE0-D3(BJ)": {"bonds_to_the_centre": [{"ligand": "Cl", "count": 3, "distances_Å": {"Ti–Cl": 2.19}, "bond_order": 0.99, "relaxed_force_constant_N_per_m": 247, "ligand's_intrinsic_charge_e": -0.36}, {"ligand": "OEt", "count": 1, "distances_Å": {"Ti–O": 1.716}, "bond_order": 1.23, "relaxed_force_constant_N_per_m": 510, "ligand's_intrinsic_charge_e": -0.17}], "angles_degrees": {"Cl–Ti–Cl": [110, 111], "Cl–Ti–O": [108, 109]}, "centre's_charge_e": {"intrinsic": 1.26, "Bader": 2.14}, "dipole_moment_D": 3.96, "highest_filled_level_eV": -9.01, "orbital_gap_eV": 6.17, "zero_point_energy_kJ_per_mol": 196.3, "entropy_at_298_K_J_per_mol_K": 435, "strongest_harmonic_infrared_bands_[cm⁻¹,km/mol]": [[494, 324], [634, 52], [1190, 592], [3050, 32], [3144, 30]], "atoms_Å": "Ti 0.000 0.000 0.000; Cl 1.966 0.871 0.417; Cl -1.365 1.538 -0.752; Cl 0.165 -1.637 -1.446; C -2.702 -0.227 2.655; C -1.384 -0.959 2.614; O -0.655 -0.616 1.462; H -3.248 -0.505 3.558; H -2.546 0.852 2.663; H -3.314 -0.481 1.789; H -1.530 -2.043 2.598; H -0.763 -0.712 3.480"}}, {"species": "TiCl3(OH)", "name": "trichloro(hydroxo)titanium", "formula": "HCl3OTi", "spin": "singlet", "starts_relaxed": {"by the learned potential": 24, "by DFT, until clearly higher": 3}, "in_PBE0-D3(BJ)": {"bonds_to_the_centre": [{"ligand": "Cl", "count": 3, "distances_Å": {"Ti–Cl": 2.18}, "bond_order": 1.02, "relaxed_force_constant_N_per_m": 249, "ligand's_intrinsic_charge_e": -0.34}, {"ligand": "OH", "count": 1, "distances_Å": {"Ti–O": 1.748}, "bond_order": 1.16, "relaxed_force_constant_N_per_m": 378, "ligand's_intrinsic_charge_e": -0.27}], "angles_degrees": {"Cl–Ti–Cl": [109, 110], "Cl–Ti–O": [109]}, "centre's_charge_e": {"intrinsic": 1.29, "Bader": 2.16}, "dipole_moment_D": 2.44, "highest_filled_level_eV": -9.28, "orbital_gap_eV": 6.05, "zero_point_energy_kJ_per_mol": 43.7, "entropy_at_298_K_J_per_mol_K": 380, "strongest_harmonic_infrared_bands_[cm⁻¹,km/mol]": [[296, 133], [495, 159], [509, 182], [825, 173], [3937, 343]], "atoms_Å": "Ti 0.000 0.000 0.000; Cl 0.351 -1.469 -1.571; Cl -0.034 2.014 -0.833; Cl -1.900 -0.457 0.965; O 1.283 -0.111 1.182; H 1.710 -0.722 1.782"}}, {"species": "C2H4", "name": "ethylene", "formula": "C2H4", "smiles": "C=C", "spin": "singlet"}], "run_times": ["search over shapes, conformers and spins, with the learned potential OrbMol-v2, 3 runs (6 to 12 atoms): 14 to 57 s each on 4 vCPUs (AMD EPYC).", "PBE0-D3(BJ) relaxations and vibrations, in the DFT code (12 atoms): 245 s on 8 vCPUs (AMD EPYC).", "single points in four functionals, with PBE0's charges and bond orders, in the DFT code, 2 runs (12 atoms): 108 to 118 s each on 8 vCPUs (AMD EPYC).", "PBE0-D3(BJ) relaxations and vibrations, in the DFT code, 2 runs (6 atoms): 10 to 254 s each on 4 vCPUs (AMD EPYC).", "single points in four functionals, with PBE0's charges and bond orders, in the DFT code, 2 runs (6 atoms): 17 to 52 s each on 4 vCPUs (AMD EPYC).", "CCSD(T) in a triple-zeta basis, and MP2 in a quadruple-zeta one, in the DFT code, 2 runs (12 atoms): 110 to 164 s each on 16 vCPUs (AMD EPYC).", "CCSD(T) in a triple-zeta basis, and MP2 in a quadruple-zeta one, in the DFT code (6 atoms): 34 s on 8 vCPUs (AMD EPYC).", "CCSD(T) in a triple-zeta basis, and MP2 in a quadruple-zeta one, in the DFT code (6 atoms): 5 s on 4 vCPUs (AMD EPYC).", "search for the saddle point, with the learned potential OrbMol-v2 (12 atoms): 136 s on 4 vCPUs (AMD EPYC).", "PBE0-D3(BJ) saddle search and vibrations, in the DFT code (12 atoms): 524 s on 8 vCPUs (AMD EPYC)."]}